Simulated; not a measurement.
{"formula": "Cs2LiAlBr6", "space_group": "Fm-3m", "property": "orbital make-up of the electronic states", "method": {"name": "r²SCAN+rVV10, with Löwdin's projections of the states", "program": "our DFT code", "known_error": "In our tests on 61 crystals, our DFT code and VASP agreed within 0.05 eV on a centre and 1 point on a share nine times in ten, but another choice of orbitals often changes a share by 10 to 60% of itself, and typically moves a centre by 0.1 eV, or by 0.3 for an early metal's d and 0.7 for a metal's p."}, "notes": ["Our DFT code projects the states on free atoms' orbitals, made orthogonal by Löwdin's method, and our own script averages over energy, so counts and shares are approximate.", "A shell's centre is the mean energy of the middle 80% of its filled states, over all its element's atoms, and its marks are the means around their 10% and 90% points. Its count includes its share of the bonds, so a formally empty shell has one too.", "Energies are from the valence-band top, and states are counted down to −17 eV. A shell may have gaps between its marks, so its centre is a mean and needn't be a level. Weight in a distant band can pull a mark far out, and the centre too.", "The shares of the highest filled and the lowest empty state are means over any states that are degenerate with them. Those within 0.3 eV can differ, since a flatter band nearby can outweigh that state.", "The empty d shell of Cs isn't projected on, so the other atoms' shares take in part of that weight.", "These states are calculated without spin–orbit coupling, which would split Br 4p and Cs 5p.", "The remaining notes are on the crystal's structure and ground state.", "The gap of a halide in r²SCAN+rVV10 is typically 25 to 35% too narrow, by our tests."], "caution": "Some of these results are doubtful; see the notes after them.", "values": {"filled_shells": {"Cs 5p": {"electrons_per_atom": 6.0, "centre_eV": -6.48, "lower_mark_eV": -6.6, "upper_mark_eV": -6.1}, "Al 3p": {"electrons_per_atom": 1.6, "centre_eV": null, "lower_mark_eV": null, "upper_mark_eV": -2.8}, "Br 4p": {"electrons_per_atom": 5.6, "centre_eV": -1.48, "lower_mark_eV": -3.6, "upper_mark_eV": -0.4}}, "shares_within_0.3_eV_of_the_valence_band_top_percent": {"Br 4p": 99, "the rest": 1}, "shares_within_0.3_eV_of_the_conduction_band_bottom_percent": {"Br 4p": 18, "the rest": 81}, "shares_of_the_highest_filled_state_percent": {"Br 4p": 100}, "shares_of_the_lowest_empty_state_percent": {"Br 4p": 15, "the rest": 85}}, "structure": {"cell": {"a": 10.577}, "sites": [["Cs", "8c", 0.25, 0.25, 0.25], ["Li", "4a", 0, 0, 0], ["Al", "4b", 0.5, 0.5, 0.5], ["Br", "24e", 0.2618, 0, 0]], "relaxed_in": "r²SCAN+rVV10", "starting_structure": "a calculated one from the Alexandria database"}, "ground_state": {"method": "r²SCAN+rVV10", "program": "our DFT code", "energy_above_hull_meV_per_atom": 31, "magnetic_order": "none"}, "notes_on_the_results": {"notes": ["Part of Al 3p lies far down, among the s bands, which pull its lower mark down to −13.9 eV, and can pull its centre too, which comes out at −7.13 eV, so neither is given as a value.", "The highest energy at which Cs 5p holds most of the states is −6.39 eV, and the next band begins 0.85 eV above that.", "The rest of the states lies in shells that aren't named, such as most elements' outer s, or in no orbital, as between the atoms. At the conduction-band bottom it is so large that the named shells are a poor description. Most metals' empty p shells aren't projected on, so their neighbours' counts and shares take in part of that weight."]}, "run_times": {"this_property": ["Our DFT code, r²SCAN+rVV10 single point with density of states (10 atoms, 4×4×4 k-mesh, 9×9×9 k-mesh for the density of states): 6 s on 16 vCPUs (Intel Xeon)."]}}